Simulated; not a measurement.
{"formula": "Li2V2O3(PO4)2", "space_group": "P2_12_12", "property": "relaxed structure and formation energy", "method": {"name": "r²SCAN", "program": "dft", "known_error": "On oxides and halides in our tests, it missed measured formation enthalpies by 0.07 eV per atom and volumes by 1% on average. Its competing phases and elements may have used any of our builds. Put on one zero, their energies agreed within 0.13 meV per atom in nine of ten, but about one magnetic run in fifty ended in another state."}, "notes": ["A learned potential took the relaxation's first steps, and DFT finished it. No distortion of lower symmetry was looked for, except any that an order of spins or orbitals brings, so the crystal may be unstable against one.", "The hull is built from a list of measured and predicted phases of these elements, in the same method. Most of those were relaxed by a learned potential and then loosely by DFT, which in a few left the potential's cell as it was.", "In our tests the cohesive energies of 22 transition metals missed by 0.4 eV per atom on average, and a compound carries its elements' errors in proportion.", "A label such as O1 counts that element's sites, in the structure's order.", "The formation energy is relative to bcc Li, bcc V, black P (measured enthalpies usually start from red P or else from white P, which lies higher) and O₂ molecules.", "In our tests on thirteen oxides of pentavalent V, the gap in r²SCAN was from 13% narrower than the measured one to 30% wider, and more often wider."], "values": {"formation_energy_eV_per_atom": -2.448, "energy_above_hull_meV_per_atom": 40, "cohesive_energy_eV_per_atom": 5.42, "band_gap_eV": 2.09, "gap_is_direct": false, "least_direct_gap_eV": 2.1, "density_g_per_cm3": 2.68, "volume_Å3_per_atom": 12.89, "magnetic_order": "none", "dimensions_of_bonding": 3, "is_polar": false, "nearest_neighbours_Å": {"P–O": 1.48, "V–O": 1.58, "Li–O": 1.82}, "neighbours": {"Li": "4 O at 1.82 to 2.07 Å [LiO₄, with angles of 78 to 134°]", "V": "5 O (1 at 1.58 and 4 at 1.83 to 1.96 Å) [VO₅ square pyramid]", "P": "4 O (1 at 1.48, 1 at 1.55 and 2 at 1.56 Å)", "O1": "2 V at 1.87 Å (122° apart) and 2 Li at 2.06 Å", "O2": "1 P at 1.48 Å and 1 Li at 1.82 Å", "O3 and O4": "1 P at 1.55 to 1.56 Å and 1 V at 1.83 to 1.84 Å (P–O–V 142 to 147°)", "O5": "1 V at 1.58 Å and 1 Li at 2.07 Å", "O6": "1 P at 1.56 Å, 1 Li at 1.94 Å and 1 V at 1.96 Å"}, "shortest_distances_of_other_pairs_Å": {"Li–V": 2.98, "Li–Li": 3.12, "V–V": 3.26}, "lowest_mixture_of_other_formulas": [{"formula": "VO(PO4)", "space_group": "P4/n", "share_of_atoms": 0.549, "formation_energy_eV_per_atom": -2.433, "structure_is_from": "the Materials Project"}, {"formula": "Li3PO4", "space_group": "Pmn2_1", "share_of_atoms": 0.314, "formation_energy_eV_per_atom": -2.588, "structure_is_from": "the Materials Project"}, {"formula": "V2O5", "space_group": "P4/n", "share_of_atoms": 0.137, "formation_energy_eV_per_atom": -2.478, "structure_is_from": "our own calculations"}], "energy_above_that_mixture_meV_per_atom": 40}, "structure": {"cell": {"a": 7.829, "b": 10.594, "c": 5.285}, "sites": [["Li", "4c", 0.1092, 0.1229, 0.0501], ["V", "4c", 0.1979, 0.9524, 0.478], ["P", "4c", 0.0527, 0.6862, 0.6751], ["O", "2a", 0, 0, 0.3064], ["O", "4c", 0.0079, 0.2627, 0.9202], ["O", "4c", 0.0849, 0.3875, 0.5244], ["O", "4c", 0.1115, 0.791, 0.4876], ["O", "4c", 0.179, 0.0052, 0.7563], ["O", "4c", 0.2077, 0.5959, 0.71]], "relaxed_in": "r²SCAN", "before_relaxation": {"source": "a calculated one from the Alexandria database", "space_group": "P2_12_12", "cell": {"a": 7.951, "b": 10.718, "c": 5.419}, "sites": [["Li", "4c", 0.1116, 0.1224, 0.0452], ["V", "4c", 0.1991, 0.9524, 0.4749], ["P", "4c", 0.0542, 0.6872, 0.6772], ["O", "2a", 0, 0, 0.3069], ["O", "4c", 0.0019, 0.261, 0.9193], ["O", "4c", 0.0841, 0.386, 0.533], ["O", "4c", 0.1122, 0.7903, 0.4895], ["O", "4c", 0.1814, 0.006, 0.7536], ["O", "4c", 0.2079, 0.5964, 0.7104]]}}, "notes_on_the_results": {"notes": ["Through its 4 O, Li shares an edge with 1 V, and corners with 1 Li (Li–O–Li 98°), 2 V and 2 P. Through its 5 O, V shares an edge with 1 Li, and corners with 2 Li, 1 V (V–O–V 122°) and 3 P. Through its 4 O, P shares corners with 2 Li and 3 V.", "The V₂O₅ in the mixture lies 12 meV per atom below a measured form, which is in space group Pmmn (COD 2020756).", "No moments survive from a start with parallel spins.", "The band gap is indirect, from the zone-boundary point k = (0, 0, 0.5) to Γ. The least direct gap lies at the zone-boundary point k = (0, 0, 0.5). Here k is in the reciprocal axes of the conventional cell."]}, "run_times": {"relaxation_and_ground_state": ["The learned potential PET-OMat, first guess at the structure, which DFT may not use (34 atoms): 13 s on 4 vCPUs (Intel Xeon).", "r²SCAN single point (34 atoms, 24 k-points, spin-polarised): 72 s on 4 vCPUs (Intel Xeon).", "r²SCAN single point (34 atoms, 96 k-points): 27 s on 16 vCPUs (Intel Xeon).", "r²SCAN relaxation (34 atoms, 24 k-points, 7 steps): 22 s on 16 vCPUs (Intel Xeon).", "r²SCAN single point with band energies, 2 runs (34 atoms, 24 k-points): 31 s (bands at 57 k-points) and 34 s (bands at 31 k-points) on 16 vCPUs (Intel Xeon).", "Together these used 36 vCPU-minutes."]}}